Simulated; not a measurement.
{"formula": "Ba3Se2S", "space_group": "C2/c", "property": "large polarons", "method": {"name": "r²SCAN+rVV10, by Fröhlich's model and Feynman's solution of it, from the band masses, the Born charges and the vibrations at Γ, with the response to a field in r²SCAN", "program": "dft", "known_error": "In our tests on six simple semiconductors and halides, the electrons' coupling lay within 20% of the value that follows from measurements in five (listed by Devreese, arXiv:cond-mat/0004497) and was half of it in CuCl (whose measured phonon we took from memory), and holes, edges of d or f bands and compounds of Pb, Bi or Po weren't tested."}, "notes": ["Spin–orbit coupling is left out. Where an edge is made of the levels of Se, other than s levels, it can change that carrier's mass severalfold, and the other values change with the mass.", "Masses are in electron masses, at the polar phonons' energy from each band edge, and α is the Fröhlich coupling. The model leaves out short-range forces, which can trap a carrier whatever its α.", "Here k is in the reciprocal vectors of the cell that is given.", "The remaining notes are on the crystal's structure and ground state.", "The gap in r²SCAN+rVV10 is typically 20 to 30% too narrow, by our tests."], "caution": "Some of these results are doubtful; see the notes after them.", "values": {"electron_frohlich_coupling": null, "electron_polaron_binding_meV": null, "electron_polaron_mass_m_e": null, "hole_frohlich_coupling": 2.86, "hole_polaron_binding_meV": 74, "hole_polaron_mass_m_e": 1.4, "mean_longitudinal_polar_phonon_meV": 25}, "structure": {"cell": {"a": 8.008, "b": 13.87, "c": 8.002, "beta": 109.45}, "sites": [["Ba", "4c", 0.25, 0.25, 0], ["Ba", "8f", 0.2422, 0.0808, 0.5011], ["Se", "4e", 0, 0.2512, 0.25], ["Se", "4e", 0, 0.5832, 0.25], ["S", "4e", 0, 0.916, 0.25]], "relaxed_in": "r²SCAN+rVV10", "starting_structure": "a calculated one from the Alexandria database"}, "ground_state": {"method": "r²SCAN+rVV10", "program": "dft", "energy_above_hull_meV_per_atom": 6, "magnetic_order": "none"}, "notes_on_the_results": {"notes": ["ε∞ is 4.67 and ε₀ is 12.3, and 1/ε∞ − 1/ε₀, as a mean over directions, is 0.133. The longitudinal polar modes that screen most lie between 18 and 27 meV.", "Electrons, at the zone-boundary point k = (0, 1, 0): the conductivity mass is 0.42, and α uses ⟨√m⟩² = 0.46. Summed over the polar modes, α is 2.12, and with a mean phonon of 25 meV the length √(ħ/2mω) is 18.3 Å. The polaron is bound by 54.0 meV, and its mass is 0.67. With the band's anisotropy, the coupling is taken to add to the polaron's mass as α = 2.37 would in a round band. By direction and band, the masses run from about 0.32 to 1.2 or more, so one mass stands for them only roughly. None of these numbers for the electrons counts as a value, since in r²SCAN+rVV10 another valley at the zone-boundary point k = (0.5, 0.5, −0.5), or a flat stretch of the band, lies within 0.05 eV of their edge, and the model leaves that out.", "Holes, at Γ: the conductivity mass is 0.73, and α uses ⟨√m⟩² = 0.84, over 3 bands. Summed over the polar modes, α is 2.86, and with a mean phonon of 25 meV the length √(ħ/2mω) is 13.6 Å. The polaron is bound by 73.6 meV, and its mass is 1.4. The bands' mixing, which is left out, would make the polaron heavier. By direction and band, the masses run from about 0.29 to 2.0 or more, so one mass stands for them only roughly. Another valley at a point near k = (0.38, 0.02, −0.36), 0.13 eV further from the gap, is left out."]}, "run_times": {"this_property": ["r²SCAN+rVV10 finite-difference Γ-point phonons with their ground state (12 atoms, 36 k-points): 50 s on 16 vCPUs (AMD EPYC).", "r²SCAN DFPT permittivity and Born charges with their ground state (12 atoms, 36 k-points, further k-points of its own for the field's response): 38 s on 16 vCPUs (Intel Xeon).", "r²SCAN+rVV10 single point with band energies, 4 runs (12 atoms, 3×3×3 k-mesh): from 4 s (bands at 25 k-points) to 21 s (bands at 105 k-points) on 16 vCPUs, summing to 50 s.", "r²SCAN+rVV10 single point with band energies, 3 runs (12 atoms, 3×3×3 k-mesh): from 9 s (bands at 1 k-point) to 20 s (bands at 17 k-points) on 4 vCPUs (Intel Xeon), summing to 48 s.", "Together these used 40 vCPU-minutes."]}}